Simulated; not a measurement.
{"formula": "IrAu2Zn3", "space_group": "Cmmm", "property": "Bader charges", "method": {"name": "r²SCAN, with Bader's analysis of the density", "program": "our DFT code", "known_error": "In our tests on over 100 crystals, our DFT code's and VASP's mean charges of an element differed by 0.01 e in the median, and by about 0.3 e at most, in perchlorates, where our DFT code's match a calculation with all the electrons."}, "notes": ["Sites are numbered by element in the order of the structure's list, and are given only where an element's atoms differ by 0.05 e or more.", "A Bader charge is not an oxidation state: in a salt it's usually smaller, and in an alloy it also counts how the atoms share the space.", "Our own script averages the atoms' charges, and gives any maximum of the density on a bond between two like atoms of a non-metal or metalloid to those atoms.", "Electrons between the atoms, as in an electride, count as an atom's unless the density has a maximum there.", "The values leave out spin–orbit coupling."], "structure": {"cell": {"a": 4.088, "b": 12.294, "c": 7.124}, "sites": [["Ir", "4i", 0, 0.3357, 0], ["Au", "2a", 0, 0, 0], ["Au", "2d", 0, 0, 0.5], ["Au", "4j", 0, 0.3353, 0.5], ["Zn", "4l", 0, 0.5, 0.2382], ["Zn", "8n", 0, 0.1726, 0.2331]], "relaxed_in": "r²SCAN", "starting_structure": "a calculated one from the Alexandria database"}, "values": {"mean_charges_e": {"Ir": -0.74, "Au": -0.53, "Zn": 0.6}, "charges_of_unlike_sites_e": {"Au1": -0.59, "Au2": -0.52, "Au3": -0.5}, "mean_basin_volumes_Å3": {"Ir": 18.6, "Au": 19.2, "Zn": 10.9}}, "ground_state": {"method": "r²SCAN", "program": "our DFT code", "energy_above_hull_meV_per_atom": 12, "magnetic_order": "none"}, "run_times": {"this_property": ["Our DFT code, r²SCAN single point with Bader charges (12 atoms, 480 k-points): 53 s on 4 vCPUs (AMD EPYC)."]}}